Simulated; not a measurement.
{"formula": "Ca2Zn3Ga", "space_group": "Fmmm", "property": "Bader charges", "method": {"name": "r²SCAN, with Bader's analysis of the density", "program": "our DFT code", "known_error": "In our tests on over 100 crystals, our DFT code's and VASP's mean charges of an element differed by 0.01 e in the median, and by about 0.3 e at most, in perchlorates, where our DFT code's match a calculation with all the electrons."}, "notes": ["A Bader charge is not an oxidation state: in a salt it's usually smaller, and in an alloy it also counts how the atoms share the space.", "Our own script averages the atoms' charges, and gives any maximum of the density on a bond between two like atoms of a non-metal or metalloid to those atoms.", "Electrons between the atoms, as in an electride, count as an atom's unless the density has a maximum there."], "structure": {"cell": {"a": 7.461, "b": 8.903, "c": 15.426}, "sites": [["Ca", "8f", 0.25, 0.25, 0.25], ["Ca", "8g", 0.2466, 0, 0], ["Zn", "8i", 0, 0, 0.167], ["Zn", "16m", 0, 0.2486, 0.4167], ["Ga", "8i", 0, 0, 0.3341]], "relaxed_in": "r²SCAN", "starting_structure": "a calculated one from the Alexandria database"}, "values": {"mean_charges_e": {"Ca": 1.37, "Zn": -0.62, "Ga": -0.88}, "mean_basin_volumes_Å3": {"Ca": 14.4, "Zn": 24.0, "Ga": 27.4}}, "ground_state": {"method": "r²SCAN", "program": "our DFT code", "energy_above_hull_meV_per_atom": 31, "magnetic_order": "none"}, "notes_on_the_results": {"notes": ["The remaining notes are on the crystal's structure and ground state.", "The crystal lies 31 meV per atom above another structure of this formula, one from the Materials Project in space group Cm."]}, "run_times": {"this_property": ["Our DFT code, r²SCAN single point with Bader charges (12 atoms, 400 k-points): 11 s on 16 vCPUs (AMD EPYC)."]}}